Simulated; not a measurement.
{"material": "amorphous Ta₀.₆Ga₀.₄O₂.₁ on GaN", "family": "amorphous insulators on GaN and silicon carbide", "design": {"channel": "GaN", "host": "Ta", "guest": "Ga", "share": 0.4, "nitrogen": 0}, "what": "one cell of amorphous Ta₀.₆Ga₀.₄O₂.₁", "formula": "Ga14Ta20O71", "method": "Quenched from the melt with the learned potential PET-MAD, which also gave the vibrations, and relaxed with its cell in r²SCAN (our DFT code). The gap with vibrations is from one snapshot, so its difference from the gap at rest is noisy. A gap is at Γ. It passes over one filled level for every 20 anions, and up to as many empty ones that are spread over fewer than ten atoms. The optical permittivity is from r²SCAN in VASP.", "check_against_measurements": {"summary": "Barriers for holes were compared with 18 photoemission values from three groups, mostly of simple oxides on GaN. A change of insulator within one group's values was 0.63 eV off, against 1.03 eV for predicting no change, but among the metal oxides alone it was hardly better than predicting no change. Barriers for electrons failed the same check (1.6 eV off, no better than no change), and oxynitrides, the interface's own dipole and the other properties are unchecked.", "properties": {"barrier for holes": {"bar": "missed, with an error in a change of 0.63 eV, where 0.5 was allowed and predicting no change gives 1.03", "least_change_taken_as_resolved": "0.65 eV"}}, "failed": {"barrier for electrons": "an error in a change of 1.63 eV, against a bar of 0.50 and 1.60 for predicting no change"}}, "known_limit": "Against 12 measured cases on GaN and SiC, ten of this method's conduction edges were within about 0.8 eV, as often high as low. MgO's was about 3 eV too low, and that of an oxide of Al and Ti 1.5 eV too high. So a change in the barrier for electrons between insulators was no better than predicting none.", "caveats": ["By our own rule, a cell is partly crystallised if its cations' strongest Bragg peak is over half a perfect crystal's. Glassy ones have 0.15 to 0.4 of it, and some lie between.", "The hybrid's gaps of these glasses can miss those of real films by about 2 eV either way. Silica's is 9.9 eV against a measured 8.9 (Afanas'ev and Stesmans, 2000), and MgO's barriers on GaN are 2.3 eV for holes and 0.1 for electrons, against a measured 1.2 and 2.8 (Supardan and colleagues, 2019)."], "quench_ps": 14.7, "partly_crystallised": false, "density_g_cm3": 6.063, "optical_permittivity_zz": 3.541, "gap_ev": {"r2scan": 4.204, "hse06": 5.31, "dielectric_dependent_pbe0": 6.386, "dielectric_dependent_pbe0_with_vibrations": 6.338}, "cations": {"Ga": {"anions_around": 4.357, "median_bond_angstrom": 1.861}, "Ta": {"anions_around": 5.65, "median_bond_angstrom": 1.962}}, "largest_force_left_ev_angstrom": 0.046, "structure_from_learned_potential": {"lattice_angstrom": [[11.598, 0.0, 0.0], [0.0, 11.598, 0.0], [0.0, 0.0, 11.598]], "sites_fractional": [["Ta", 0.1793, 0.12, 0.6747], ["O", 0.4696, 0.3951, 0.1576], ["Ta", 0.1311, 0.8933, 0.0838], ["Ta", 0.432, 0.699, 0.9538], ["Ga", 0.6705, 0.8497, 0.3374], ["O", 0.0832, 0.0248, 0.7537], ["O", 0.9998, 0.3077, 0.8187], ["Ta", 0.8619, 0.2275, 0.8024], ["O", 0.9088, 0.9003, 0.6615], ["O", 0.2176, 0.371, 0.973], ["Ta", 0.3111, 0.2439, 0.9498], ["O", 0.5295, 0.2796, 0.4496], ["O", 0.5532, 0.7483, 0.3263], ["O", 0.8789, 0.072, 0.4849], ["O", 0.8645, 0.6595, 0.0435], ["O", 0.9933, 0.7844, 0.182], ["O", 0.6798, 0.4007, 0.0256], ["Ga", 0.5247, 0.4268, 0.0131], ["O", 0.4781, 0.8584, 0.8951], ["O", 0.1885, 0.6052, 0.6321], ["O", 0.6214, 0.6494, 0.5305], ["Ta", 0.02, 0.6194, 0.0312], ["O", 0.8704, 0.3801, 0.1706], ["Ga", 0.8346, 0.7917, 0.1263], ["Ga", 0.3564, 0.7894, 0.2397], ["O", 0.4562, 0.0615, 0.4911], ["Ta", 0.5044, 0.6244, 0.4241], ["O", 0.2466, 0.9373, 0.9851], ["O", 0.8346, 0.8432, 0.8863], ["O", 0.9535, 0.5521, 0.3163], ["O", 0.0204, 0.9057, 0.3994], ["O", 0.1681, 0.3436, 0.2913], ["O", 0.6864, 0.2963, 0.2469], ["O", 0.4346, 0.9239, 0.2082], ["Ga", 0.248, 0.6839, 0.4902], ["O", 0.6665, 0.7948, 0.7472], ["O", 0.0712, 0.5088, 0.1359], ["Ta", 0.0077, 0.4004, 0.25], ["Ga", 0.6951, 0.0352, 0.1492], ["O", 0.0035, 0.9758, 0.9948], ["O", 0.7047, 0.2581, 0.8461], ["O", 0.5409, 0.1654, 0.715], ["Ga", 0.1969, 0.7293, 0.7356], ["Ga", 0.9201, 0.219, 0.5199], ["O", 0.1014, 0.1407, 0.3749], ["Ta", 0.3593, 0.9351, 0.5692], ["O", 0.3859, 0.592, 0.5422], ["O", 0.1944, 0.017, 0.5352], ["Ga", 0.1102, 0.4071, 0.8624], ["O", 0.2555, 0.8045, 0.5982], ["O", 0.8027, 0.7849, 0.2818], ["O", 0.2754, 0.1746, 0.0857], ["O", 0.287, 0.0969, 0.2975], ["Ta", 0.4437, 0.0385, 0.3181], ["Ta", 0.5403, 0.3303, 0.2869], ["O", 0.6049, 0.7149, 0.9727], ["O", 0.1232, 0.6925, 0.3956], ["O", 0.6414, 0.0104, 0.8738], ["O", 0.3212, 0.994, 0.7213], ["O", 0.9025, 0.7427, 0.4819], ["Ta", 0.9759, 0.7101, 0.3426], ["O", 0.2255, 0.4003, 0.5013], ["O", 0.4589, 0.5419, 0.9359], ["O", 0.321, 0.9128, 0.4037], ["Ta", 0.7633, 0.2828, 0.0911], ["Ga", 0.6345, 0.7888, 0.5987], ["O", 0.44, 0.3852, 0.6446], ["O", 0.7179, 0.8811, 0.4931], ["O", 0.0415, 0.248, 0.1525], ["O", 0.7257, 0.8965, 0.073], ["O", 0.4875, 0.8452, 0.5844], ["Ta", 0.1617, 0.9894, 0.3631], ["O", 0.373, 0.715, 0.0993], ["Ga", 0.9663, 0.1148, 0.0978], ["Ga", 0.1821, 0.1973, 0.2123], ["O", 0.8274, 0.1172, 0.176], ["Ga", 0.1325, 0.2865, 0.4436], ["O", 0.6272, 0.997, 0.2904], ["Ta", 0.6651, 0.845, 0.8978], ["O", 0.8786, 0.0709, 0.8078], ["O", 0.6396, 0.1561, 0.0521], ["O", 0.0758, 0.2178, 0.5893], ["Ta", 0.5787, 0.1571, 0.8822], ["O", 0.2081, 0.8642, 0.23], ["O", 0.0708, 0.8008, 0.7982], ["Ta", 0.2938, 0.4677, 0.624], ["O", 0.423, 0.0986, 0.9166], ["O", 0.9722, 0.3266, 0.4087], ["O", 0.3097, 0.2029, 0.5941], ["O", 0.2313, 0.1871, 0.8198], ["O", 0.5417, 0.4871, 0.3563], ["O", 0.0384, 0.5441, 0.8935], ["O", 0.0869, 0.0285, 0.1871], ["Ga", 0.3605, 0.9609, 0.8768], ["O", 0.22, 0.415, 0.7513], ["O", 0.4834, 0.1774, 0.2501], ["Ta", 0.885, 0.9124, 0.5087], ["O", 0.8769, 0.2208, 0.9887], ["O", 0.8373, 0.2595, 0.6449], ["O", 0.3116, 0.7118, 0.8422], ["Ta", 0.9642, 0.9209, 0.8237], ["O", 0.1253, 0.7408, 0.0171], ["O", 0.4709, 0.2992, 0.9303], ["Ta", 0.4654, 0.2341, 0.5901], ["O", 0.3507, 0.6839, 0.359]]}, "structure_after_r2scan": {"lattice_angstrom": [[11.739, 0.338, -0.042], [0.338, 11.729, 0.044], [-0.042, 0.044, 11.409]], "sites_fractional": [["Ta", 0.176, 0.1166, 0.6748], ["O", 0.4612, 0.3999, 0.159], ["Ta", 0.1372, 0.8885, 0.0791], ["Ta", 0.4477, 0.7045, 0.9539], ["Ga", 0.6721, 0.8504, 0.3415], ["O", 0.082, 0.0295, 0.7565], ["O", 0.9761, 0.319, 0.8245], ["Ta", 0.8507, 0.2308, 0.7997], ["O", 0.9141, 0.907, 0.6552], ["O", 0.2096, 0.3751, 0.9603], ["Ta", 0.3063, 0.2463, 0.9466], ["O", 0.5079, 0.2873, 0.4525], ["O", 0.5717, 0.7409, 0.3331], ["O", 0.8771, 0.0698, 0.4746], ["O", 0.8681, 0.6706, 0.045], ["O", 0.002, 0.7751, 0.1853], ["O", 0.6695, 0.3902, 0.0287], ["Ga", 0.5164, 0.424, 0.0112], ["O", 0.4882, 0.8631, 0.8966], ["O", 0.1998, 0.6135, 0.6411], ["O", 0.6227, 0.6397, 0.5455], ["Ta", 0.0221, 0.6251, 0.0303], ["O", 0.859, 0.3818, 0.176], ["Ga", 0.8441, 0.7988, 0.1344], ["Ga", 0.3672, 0.7971, 0.2396], ["O", 0.4524, 0.0612, 0.4895], ["Ta", 0.5153, 0.6194, 0.4284], ["O", 0.2498, 0.9365, 0.9834], ["O", 0.8406, 0.8496, 0.8835], ["O", 0.9601, 0.5525, 0.3222], ["O", 0.0309, 0.9017, 0.4012], ["O", 0.1591, 0.3399, 0.289], ["O", 0.68, 0.2854, 0.2551], ["O", 0.4407, 0.9268, 0.2056], ["Ga", 0.2645, 0.6811, 0.4896], ["O", 0.6758, 0.7925, 0.7507], ["O", 0.0597, 0.5027, 0.1295], ["Ta", 0.999, 0.3999, 0.2494], ["Ga", 0.6955, 0.0367, 0.1531], ["O", 0.0055, 0.972, 0.9944], ["O", 0.6931, 0.2549, 0.8391], ["O", 0.5298, 0.159, 0.7153], ["Ga", 0.2089, 0.7397, 0.7378], ["Ga", 0.9179, 0.2131, 0.5123], ["O", 0.0991, 0.1408, 0.3737], ["Ta", 0.3634, 0.9327, 0.5671], ["O", 0.3881, 0.5721, 0.5325], ["O", 0.1955, 0.0147, 0.5347], ["Ga", 0.0907, 0.4095, 0.8564], ["O", 0.2676, 0.8036, 0.5944], ["O", 0.817, 0.808, 0.2928], ["O", 0.2663, 0.1782, 0.0816], ["O", 0.2831, 0.0955, 0.2923], ["Ta", 0.4414, 0.0436, 0.3148], ["Ta", 0.5345, 0.3321, 0.2894], ["O", 0.6157, 0.7167, 0.9771], ["O", 0.1397, 0.6795, 0.3953], ["O", 0.6427, 0.0098, 0.8739], ["O", 0.3224, 0.9942, 0.7206], ["O", 0.9198, 0.7414, 0.4887], ["Ta", 0.9919, 0.7054, 0.3485], ["O", 0.2112, 0.4071, 0.4935], ["O", 0.4699, 0.5478, 0.9294], ["O", 0.3261, 0.9157, 0.4], ["Ta", 0.761, 0.2787, 0.1005], ["Ga", 0.6422, 0.7818, 0.6007], ["O", 0.4177, 0.3723, 0.6607], ["O", 0.7217, 0.8752, 0.4987], ["O", 0.0323, 0.2445, 0.1517], ["O", 0.7293, 0.8988, 0.0759], ["O", 0.4953, 0.8438, 0.583], ["Ta", 0.1619, 0.989, 0.3612], ["O", 0.3881, 0.7189, 0.1006], ["Ga", 0.9641, 0.1106, 0.1011], ["Ga", 0.1754, 0.1974, 0.2109], ["O", 0.8257, 0.1133, 0.1806], ["Ga", 0.1285, 0.2856, 0.4468], ["O", 0.625, 0.9977, 0.2931], ["Ta", 0.6721, 0.8461, 0.9015], ["O", 0.8775, 0.0752, 0.8064], ["O", 0.6375, 0.1559, 0.0533], ["O", 0.0681, 0.2159, 0.5883], ["Ta", 0.5751, 0.1559, 0.8845], ["O", 0.2146, 0.8629, 0.2286], ["O", 0.0791, 0.8088, 0.7974], ["Ta", 0.2783, 0.4635, 0.6226], ["O", 0.4226, 0.0993, 0.92], ["O", 0.9658, 0.3259, 0.4064], ["O", 0.2955, 0.2026, 0.5822], ["O", 0.2297, 0.1879, 0.816], ["O", 0.5582, 0.4856, 0.3549], ["O", 0.033, 0.554, 0.8883], ["O", 0.0846, 0.022, 0.1873], ["Ga", 0.3652, 0.9637, 0.8792], ["O", 0.1866, 0.4067, 0.7327], ["O", 0.4772, 0.1825, 0.2512], ["Ta", 0.8866, 0.9112, 0.5003], ["O", 0.8682, 0.2147, 0.9909], ["O", 0.8324, 0.2543, 0.638], ["O", 0.3259, 0.7301, 0.8424], ["Ta", 0.9641, 0.9252, 0.8211], ["O", 0.1335, 0.7363, 0.0182], ["O", 0.4628, 0.2997, 0.9309], ["Ta", 0.449, 0.2287, 0.5904], ["O", 0.368, 0.6938, 0.3608]]}, "run_times": ["r²SCAN and HSE06 on the channel's crystal in our DFT code (4 atoms): 11 s on 16 vCPUs (Intel Xeon).", "melt, quench and vibrations of the glass with PET-MAD, 6 runs (105 atoms): 2,636 to 2,889 s each on 4 vCPUs (AMD EPYC).", "r²SCAN relaxation of the glass in our DFT code, 6 runs (105 atoms): 192 to 932 s each on 16 vCPUs (AMD EPYC, Intel Xeon).", "levels of the glass in our DFT code, once with HSE06 and twice with dielectric-dependent PBE0, 6 runs (105 atoms): 303 to 545 s each on 16 vCPUs (AMD EPYC, Intel Xeon).", "melt and quench of the insulator on the channel with PET-MAD, 10 runs (289 atoms): 1,461 to 2,188 s each on 16 vCPUs (AMD EPYC).", "r²SCAN relaxation of the stack in our DFT code, 10 runs (379 atoms): 429 to 656 s each on 16 vCPUs (AMD EPYC, Intel Xeon)."]}